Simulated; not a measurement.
{"material": "amorphous Ca₀.₅P₀.₅O₁.₅N₀.₁₇ on Ge", "family": "amorphous insulators on silicon, germanium and other cubic channels", "design": {"channel": "Ge", "host": "Ca", "guest": "P", "share": 0.5, "nitrogen": 0.1}, "what": "one periodic stack of amorphous Ca₀.₅P₀.₅O₁.₅N₀.₁₇ and Ge(001), with two interfaces", "formula": "Ca26Ge88N10O92P26", "method": "A stack is periodic, with two abrupt interfaces on Ge(001), and has no native oxide, interlayer, hydrogen or fixed charge. The insulator has just enough extra anions to take the electrons of the faces' cut bonds. The insulator was melted and quenched between the faces by the learned potential PET-MAD, with every mass set to 25 u, under restraints that keep the channel whole, its back bonds free of anions, the anions apart and the film unpolarised. Then r²SCAN relaxed it for up to about eight steps at one k-point, with the channel's inner planes held, and lined up the two sides by the potentials at their atoms. The insulator's edges are medians over 6 cells of the glass alone, which PET-MAD quenched and r²SCAN relaxed. They are from PBE0 with 1/ε∞ of exact exchange, in one snapshot of PET-MAD's zero-point and 300 K vibrations. The channel's edges are HSE06's at r²SCAN's lattice, with the valence edge raised as spin–orbit coupling raises r²SCAN's. The code is our DFT code, but for the channel's lattice and spin–orbit shift and the glass's ε∞, which are VASP's.", "check_against_measurements": {"summary": "This method failed its check, against internal photoemission from one group on 12 channels and photoemission from seven groups on silicon. Between channels, a change in the insulator's conduction edge over the channel's valence edge was 0.68 eV off (root mean square), where 0.5 was allowed and predicting no change gives 0.70. A change of insulator was 0.69 eV off for electrons, against 0.64, and 0.87 for holes, against 0.92. Without silica, both were about twice as far off as predicting no change. Against internal photoemission, the conduction edges of insulators other than silica lay 0.5 eV too low on silicon, on average, and 0.5 eV too high on germanium. Barriers for holes were 0.7 eV too high on average, and Al₂O₃'s and HfO₂'s on silicon 0.9 to 2.3 eV too high. Nine of the alloy channels weren't compared, SiGe among them. The channel's gap, which the barrier for electrons subtracts, is unchecked, as are the density, the permittivity and the bonds.", "properties": {}}, "caveats": ["The potential feels no long-range field, and it sets where the ions near the interface end up, and so the interface's dipole. Melting eight pairs again in r²SCAN moved their mean barriers by up to 0.7 eV, and the standard errors leave that out.", "A stack has a gap if r²SCAN gives it over 0.3 eV at its one k-point. The others are averaged in, and the mean is unsound if they are the majority.", "By our own rule, a cell is partly crystallised if its cations' strongest Bragg peak is over half a perfect crystal's. Glassy ones have 0.15 to 0.4 of it, and some lie between.", "The hybrid's gaps of these glasses can miss those of real films by about 2 eV either way. Silica's is 9.9 eV against a measured 8.9 (Afanas'ev and Stesmans, 2000)."], "this_stack": {"electron_barrier_ev": 4.367, "hole_barrier_ev": 2.679, "r2scan_gap_at_one_k_point_ev": 0.025}, "mean_of_all_stacks": {"electron_barrier_ev": 4.01, "hole_barrier_ev": 3.037, "percent_with_a_gap": 50.0}, "partly_crystallised": false, "strongest_bragg_peak_of_the_cations": 0.163, "mean_atom_of_the_channel_faces": {"bonds_to_insulator_anions": 1.875, "bonds_to_insulator_cations": 0.0, "bonds_along_the_face": 0.125, "share_with_under_four_bonds": 0.062}, "largest_force_left_ev_angstrom": 0.072, "quench_ps": 14.4, "structure_from_learned_potential": {"lattice_angstrom": [[11.361, 0.0, 0.0], [0.0, 11.361, 0.0], [0.0, 0.0, 33.958]], "sites_fractional": [["Ge", 0.0086, 0.9651, 0.4324], ["Ge", 0.2616, 0.2868, 0.4272], ["Ge", 0.065, 0.5434, 0.4179], ["Ge", 0.2138, 0.7088, 0.4198], ["Ge", 0.5081, 0.0066, 0.4105], ["Ge", 0.7022, 0.2171, 0.4142], ["Ge", 0.4792, 0.4925, 0.4194], ["Ge", 0.7871, 0.7685, 0.4267], ["Ge", 0.1348, 0.3818, 0.3764], ["Ge", 0.3664, 0.1384, 0.3799], ["Ge", 0.1258, 0.8672, 0.3805], ["Ge", 0.3682, 0.6249, 0.3762], ["Ge", 0.6117, 0.3765, 0.3765], ["Ge", 0.8731, 0.1405, 0.3767], ["Ge", 0.6362, 0.8639, 0.3777], ["Ge", 0.8867, 0.6237, 0.3823], ["Ge", 0.0034, 0.2584, 0.3351], ["Ge", 0.2476, 0.0019, 0.3384], ["Ge", 0.9992, 0.7503, 0.336], ["Ge", 0.2533, 0.5015, 0.3329], ["Ge", 0.493, 0.251, 0.3343], ["Ge", 0.7545, 0.997, 0.336], ["Ge", 0.5013, 0.7486, 0.3362], ["Ge", 0.7523, 0.5004, 0.3383], ["Ge", 0.125, 0.125, 0.2927], ["Ge", 0.375, 0.375, 0.2927], ["Ge", 0.125, 0.625, 0.2927], ["Ge", 0.375, 0.875, 0.2927], ["Ge", 0.625, 0.125, 0.2927], ["Ge", 0.875, 0.375, 0.2927], ["Ge", 0.625, 0.625, 0.2927], ["Ge", 0.875, 0.875, 0.2927], ["Ge", 0.0, 0.0, 0.2509], ["Ge", 0.25, 0.25, 0.2509], ["Ge", 0.0, 0.5, 0.2509], ["Ge", 0.25, 0.75, 0.2509], ["Ge", 0.5, 0.0, 0.2509], ["Ge", 0.75, 0.25, 0.2509], ["Ge", 0.5, 0.5, 0.2509], ["Ge", 0.75, 0.75, 0.2509], ["Ge", 0.125, 0.375, 0.2091], ["Ge", 0.375, 0.125, 0.2091], ["Ge", 0.125, 0.875, 0.2091], ["Ge", 0.375, 0.625, 0.2091], ["Ge", 0.625, 0.375, 0.2091], ["Ge", 0.875, 0.125, 0.2091], ["Ge", 0.625, 0.875, 0.2091], ["Ge", 0.875, 0.625, 0.2091], ["Ge", 0.0, 0.25, 0.1673], ["Ge", 0.25, 0.0, 0.1673], ["Ge", 0.0, 0.75, 0.1673], ["Ge", 0.25, 0.5, 0.1673], ["Ge", 0.5, 0.25, 0.1673], ["Ge", 0.75, 0.0, 0.1673], ["Ge", 0.5, 0.75, 0.1673], ["Ge", 0.75, 0.5, 0.1673], ["Ge", 0.125, 0.125, 0.1255], ["Ge", 0.375, 0.375, 0.1255], ["Ge", 0.125, 0.625, 0.1255], ["Ge", 0.375, 0.875, 0.1255], ["Ge", 0.625, 0.125, 0.1255], ["Ge", 0.875, 0.375, 0.1255], ["Ge", 0.625, 0.625, 0.1255], ["Ge", 0.875, 0.875, 0.1255], ["Ge", 0.0074, 0.9928, 0.0837], ["Ge", 0.2561, 0.2479, 0.0826], ["Ge", 0.0015, 0.5008, 0.0839], ["Ge", 0.254, 0.7467, 0.0828], ["Ge", 0.5064, 0.997, 0.0833], ["Ge", 0.7519, 0.2502, 0.0852], ["Ge", 0.4983, 0.5023, 0.0811], ["Ge", 0.7514, 0.7492, 0.0821], ["Ge", 0.1327, 0.3787, 0.0425], ["Ge", 0.395, 0.1334, 0.042], ["Ge", 0.1401, 0.8783, 0.0404], ["Ge", 0.3762, 0.6296, 0.0363], ["Ge", 0.6361, 0.3812, 0.0434], ["Ge", 0.8796, 0.12, 0.0467], ["Ge", 0.6206, 0.8656, 0.0391], ["Ge", 0.8828, 0.6278, 0.0412], ["Ge", 0.9858, 0.264, 0.0074], ["Ge", 0.2956, 0.9868, 0.0029], ["Ge", 0.0299, 0.7325, 0.0003], ["Ge", 0.2161, 0.5284, 0.9979], ["Ge", 0.5389, 0.2444, 0.9988], ["Ge", 0.7368, 0.0195, 0.0051], ["Ge", 0.479, 0.7715, 0.9911], ["Ge", 0.7814, 0.4796, 0.0], ["Ca", 0.4026, 0.3149, 0.5145], ["O", 0.2534, 0.7354, 0.4684], ["P", 0.5252, 0.3465, 0.7162], ["O", 0.9913, 0.7379, 0.4987], ["O", 0.2273, 0.0929, 0.9685], ["Ca", 0.3382, 0.8683, 0.6999], ["O", 0.6076, 0.6981, 0.854], ["O", 0.8964, 0.2542, 0.7444], ["Ca", 0.2885, 0.1666, 0.8587], ["P", 0.6607, 0.551, 0.738], ["O", 0.0753, 0.4875, 0.4673], ["P", 0.9298, 0.924, 0.9409], ["O", 0.1979, 0.7307, 0.5901], ["Ca", 0.947, 0.6013, 0.913], ["P", 0.2032, 0.7395, 0.6347], ["O", 0.2483, 0.9812, 0.8306], ["O", 0.0569, 0.9847, 0.4797], ["O", 0.0322, 0.3545, 0.5219], ["Ca", 0.6125, 0.5694, 0.908], ["O", 0.3822, 0.0506, 0.6796], ["O", 0.1513, 0.2152, 0.5783], ["O", 0.0377, 0.361, 0.7845], ["O", 0.8919, 0.2519, 0.602], ["O", 0.6266, 0.0923, 0.4349], ["O", 0.5339, 0.5833, 0.456], ["Ca", 0.3296, 0.6079, 0.5585], ["P", 0.6399, 0.7735, 0.6912], ["O", 0.3265, 0.7177, 0.6518], ["O", 0.3552, 0.1566, 0.5543], ["P", 0.6522, 0.9422, 0.8208], ["O", 0.7867, 0.6963, 0.8948], ["O", 0.2341, 0.457, 0.5193], ["O", 0.8793, 0.2623, 0.8884], ["O", 0.7693, 0.0855, 0.7187], ["P", 0.7244, 0.2531, 0.503], ["O", 0.1212, 0.6525, 0.873], ["O", 0.0708, 0.6182, 0.7703], ["N", 0.1896, 0.2766, 0.475], ["Ca", 0.9772, 0.4747, 0.7298], ["O", 0.725, 0.0463, 0.8082], ["Ca", 0.9641, 0.8971, 0.6757], ["O", 0.9232, 0.6753, 0.6254], ["O", 0.9622, 0.4894, 0.6656], ["N", 0.3884, 0.4075, 0.7085], ["O", 0.1262, 0.6288, 0.6517], ["O", 0.2119, 0.7413, 0.7294], ["O", 0.6153, 0.5293, 0.7802], ["Ca", 0.0721, 0.3088, 0.6324], ["P", 0.1062, 0.7407, 0.7553], ["P", 0.281, 0.3451, 0.6898], ["N", 0.5405, 0.9706, 0.8479], ["P", 0.8646, 0.7349, 0.5124], ["O", 0.7435, 0.8743, 0.8521], ["Ca", 0.4988, 0.6936, 0.7933], ["O", 0.5871, 0.7279, 0.5533], ["P", 0.5378, 0.4576, 0.5797], ["O", 0.6563, 0.1383, 0.9841], ["Ca", 0.6011, 0.0668, 0.6848], ["Ca", 0.4425, 0.8762, 0.906], ["O", 0.8685, 0.3481, 0.9883], ["O", 0.9978, 0.8017, 0.7384], ["P", 0.3597, 0.4864, 0.8527], ["O", 0.487, 0.1978, 0.8417], ["O", 0.838, 0.6229, 0.538], ["O", 0.3004, 0.768, 0.8446], ["O", 0.0462, 0.2163, 0.9605], ["P", 0.8512, 0.3658, 0.8601], ["O", 0.1784, 0.0189, 0.5495], ["N", 0.8331, 0.3169, 0.8155], ["O", 0.8578, 0.9123, 0.4341], ["N", 0.3988, 0.9014, 0.9771], ["N", 0.0938, 0.6036, 0.9773], ["Ca", 0.8065, 0.7634, 0.7601], ["O", 0.6536, 0.1347, 0.8868], ["O", 0.8163, 0.9678, 0.9612], ["P", 0.2399, 0.1147, 0.5731], ["Ca", 0.7123, 0.2782, 0.9279], ["O", 0.6, 0.2081, 0.5112], ["O", 0.7654, 0.8246, 0.6957], ["O", 0.7447, 0.2891, 0.458], ["O", 0.132, 0.1147, 0.9016], ["O", 0.5619, 0.9047, 0.5101], ["O", 0.746, 0.3718, 0.5223], ["O", 0.3302, 0.5906, 0.8868], ["P", 0.2641, 0.8657, 0.8106], ["O", 0.9298, 0.941, 0.8981], ["O", 0.1508, 0.8494, 0.6533], ["O", 0.5418, 0.2508, 0.6859], ["O", 0.7115, 0.1374, 0.6279], ["N", 0.2738, 0.2425, 0.6596], ["O", 0.2695, 0.3878, 0.8587], ["O", 0.414, 0.9276, 0.4392], ["P", 0.1355, 0.3953, 0.4962], ["P", 0.8845, 0.146, 0.7134], ["P", 0.369, 0.1351, 0.6442], ["O", 0.3901, 0.3775, 0.4429], ["P", 0.943, 0.2661, 0.7904], ["O", 0.6618, 0.5098, 0.5845], ["N", 0.6055, 0.6817, 0.7268], ["O", 0.5271, 0.3019, 0.758], ["Ca", 0.451, 0.7696, 0.4719], ["O", 0.6281, 0.7086, 0.6516], ["O", 0.6315, 0.852, 0.7886], ["P", 0.0062, 0.5744, 0.6342], ["O", 0.5323, 0.7198, 0.9467], ["O", 0.5335, 0.3258, 0.9566], ["P", 0.7395, 0.7325, 0.8544], ["O", 0.7586, 0.5174, 0.9518], ["O", 0.3584, 0.8506, 0.7802], ["O", 0.5268, 0.9272, 0.5828], ["O", 0.8153, 0.1558, 0.5126], ["N", 0.7634, 0.7273, 0.4768], ["Ca", 0.6075, 0.3501, 0.8152], ["O", 0.9566, 0.7963, 0.9552], ["O", 0.4344, 0.0797, 0.9001], ["O", 0.1602, 0.3926, 0.6979], ["O", 0.0414, 0.496, 0.5992], ["O", 0.4465, 0.5201, 0.6067], ["O", 0.0366, 0.9975, 0.9602], ["P", 0.5162, 0.8435, 0.5482], ["O", 0.9875, 0.1512, 0.8061], ["Ca", 0.7398, 0.968, 0.4941], ["O", 0.4894, 0.4874, 0.537], ["O", 0.9808, 0.1094, 0.4138], ["O", 0.4859, 0.4576, 0.8623], ["O", 0.9486, 0.4603, 0.8644], ["Ca", 0.7401, 0.7069, 0.5953], ["O", 0.2595, 0.7797, 0.9161], ["P", 0.8437, 0.1568, 0.6296], ["O", 0.3886, 0.7984, 0.5377], ["Ca", 0.1566, 0.8435, 0.518], ["Ca", 0.658, 0.5655, 0.5099], ["Ca", 0.4756, 0.5805, 0.6679], ["O", 0.9129, 0.0435, 0.6304], ["O", 0.7293, 0.4139, 0.8734], ["O", 0.8322, 0.8428, 0.5383], ["Ca", 0.5501, 0.1326, 0.58], ["O", 0.8131, 0.6874, 0.8209], ["O", 0.9919, 0.0705, 0.7129], ["P", 0.5333, 0.0997, 0.869], ["P", 0.1137, 0.1081, 0.9445], ["Ca", 0.038, 0.1501, 0.5179], ["O", 0.7964, 0.5623, 0.738], ["O", 0.3367, 0.5489, 0.814], ["Ca", 0.1134, 0.5016, 0.8237], ["N", 0.6116, 0.4565, 0.7068], ["O", 0.1407, 0.817, 0.7953], ["O", 0.5302, 0.3258, 0.5837], ["O", 0.8793, 0.2223, 0.673], ["P", 0.2425, 0.6997, 0.8819], ["Ca", 0.8586, 0.0859, 0.8546], ["O", 0.5469, 0.8721, 0.6941], ["O", 0.2702, 0.0641, 0.6158], ["Ca", 0.8859, 0.4328, 0.5618]]}, "structure_after_r2scan": {"lattice_angstrom": [[11.361, 0.0, 0.0], [0.0, 11.361, 0.0], [0.0, 0.0, 33.958]], "sites_fractional": [["Ge", 0.0056, 0.9582, 0.4315], ["Ge", 0.2559, 0.2859, 0.4264], ["Ge", 0.0607, 0.5436, 0.4164], ["Ge", 0.2083, 0.7057, 0.4181], ["Ge", 0.501, 0.9993, 0.4088], ["Ge", 0.6965, 0.2095, 0.4142], ["Ge", 0.4747, 0.4855, 0.4178], ["Ge", 0.7809, 0.7676, 0.4259], ["Ge", 0.129, 0.3802, 0.375], ["Ge", 0.3606, 0.1363, 0.3787], ["Ge", 0.122, 0.8642, 0.3794], ["Ge", 0.3655, 0.6218, 0.3761], ["Ge", 0.6105, 0.3712, 0.3763], ["Ge", 0.8705, 0.1379, 0.3779], ["Ge", 0.6346, 0.8613, 0.3756], ["Ge", 0.8813, 0.6217, 0.3807], ["Ge", 0.9995, 0.2544, 0.335], ["Ge", 0.2446, 0.9985, 0.3377], ["Ge", 0.9968, 0.7475, 0.3352], ["Ge", 0.2508, 0.4991, 0.3324], ["Ge", 0.4906, 0.2482, 0.334], ["Ge", 0.7546, 0.9969, 0.3358], ["Ge", 0.4986, 0.7455, 0.3355], ["Ge", 0.7494, 0.4976, 0.3376], ["Ge", 0.125, 0.125, 0.2927], ["Ge", 0.375, 0.375, 0.2927], ["Ge", 0.125, 0.625, 0.2927], ["Ge", 0.375, 0.875, 0.2927], ["Ge", 0.625, 0.125, 0.2927], ["Ge", 0.875, 0.375, 0.2927], ["Ge", 0.625, 0.625, 0.2927], ["Ge", 0.875, 0.875, 0.2927], ["Ge", 0.0, 0.0, 0.2509], ["Ge", 0.25, 0.25, 0.2509], ["Ge", 0.0, 0.5, 0.2509], ["Ge", 0.25, 0.75, 0.2509], ["Ge", 0.5, 0.0, 0.2509], ["Ge", 0.75, 0.25, 0.2509], ["Ge", 0.5, 0.5, 0.2509], ["Ge", 0.75, 0.75, 0.2509], ["Ge", 0.125, 0.375, 0.2091], ["Ge", 0.375, 0.125, 0.2091], ["Ge", 0.125, 0.875, 0.2091], ["Ge", 0.375, 0.625, 0.2091], ["Ge", 0.625, 0.375, 0.2091], ["Ge", 0.875, 0.125, 0.2091], ["Ge", 0.625, 0.875, 0.2091], ["Ge", 0.875, 0.625, 0.2091], ["Ge", 0.0, 0.25, 0.1673], ["Ge", 0.25, 0.0, 0.1673], ["Ge", 0.0, 0.75, 0.1673], ["Ge", 0.25, 0.5, 0.1673], ["Ge", 0.5, 0.25, 0.1673], ["Ge", 0.75, 0.0, 0.1673], ["Ge", 0.5, 0.75, 0.1673], ["Ge", 0.75, 0.5, 0.1673], ["Ge", 0.125, 0.125, 0.1255], ["Ge", 0.375, 0.375, 0.1255], ["Ge", 0.125, 0.625, 0.1255], ["Ge", 0.375, 0.875, 0.1255], ["Ge", 0.625, 0.125, 0.1255], ["Ge", 0.875, 0.375, 0.1255], ["Ge", 0.625, 0.625, 0.1255], ["Ge", 0.875, 0.875, 0.1255], ["Ge", 0.0044, 0.9951, 0.0836], ["Ge", 0.2545, 0.248, 0.0831], ["Ge", 0.9998, 0.5022, 0.0837], ["Ge", 0.25, 0.7498, 0.0828], ["Ge", 0.5035, 0.9979, 0.0831], ["Ge", 0.7504, 0.2517, 0.0851], ["Ge", 0.4976, 0.5025, 0.0819], ["Ge", 0.7483, 0.7507, 0.0823], ["Ge", 0.1262, 0.3718, 0.0422], ["Ge", 0.387, 0.1303, 0.0415], ["Ge", 0.1332, 0.8787, 0.0395], ["Ge", 0.3759, 0.6327, 0.0374], ["Ge", 0.6308, 0.3794, 0.0429], ["Ge", 0.8752, 0.1205, 0.0454], ["Ge", 0.6157, 0.8651, 0.0384], ["Ge", 0.8761, 0.6268, 0.0408], ["Ge", 0.9763, 0.2653, 0.0058], ["Ge", 0.2872, 0.9855, 0.0023], ["Ge", 0.0217, 0.7328, 0.0004], ["Ge", 0.2039, 0.5367, 0.0049], ["Ge", 0.5299, 0.243, 0.9996], ["Ge", 0.7297, 0.0201, 0.0052], ["Ge", 0.4707, 0.7746, 0.99], ["Ge", 0.774, 0.4796, 0.9992], ["Ca", 0.3746, 0.3133, 0.517], ["O", 0.2429, 0.7294, 0.4672], ["P", 0.5037, 0.3326, 0.7139], ["O", 0.9795, 0.7334, 0.4991], ["O", 0.2129, 0.0912, 0.9691], ["Ca", 0.3176, 0.8484, 0.7016], ["O", 0.5848, 0.69, 0.8532], ["O", 0.8776, 0.242, 0.7446], ["Ca", 0.2596, 0.1566, 0.8551], ["P", 0.6344, 0.5388, 0.7358], ["O", 0.0637, 0.4829, 0.4652], ["P", 0.9164, 0.9207, 0.9406], ["O", 0.1792, 0.7214, 0.5889], ["Ca", 0.9225, 0.5941, 0.9129], ["P", 0.1835, 0.7292, 0.6337], ["O", 0.2231, 0.9719, 0.8252], ["O", 0.0622, 0.9764, 0.4777], ["O", 0.0208, 0.3506, 0.5201], ["Ca", 0.5942, 0.5625, 0.9082], ["O", 0.3586, 0.0373, 0.682], ["O", 0.1432, 0.2113, 0.5789], ["O", 0.0177, 0.3477, 0.7852], ["O", 0.872, 0.237, 0.6027], ["O", 0.6177, 0.0838, 0.4333], ["O", 0.5286, 0.5756, 0.4546], ["Ca", 0.321, 0.6058, 0.5591], ["P", 0.6159, 0.7613, 0.6887], ["O", 0.3074, 0.7054, 0.65], ["O", 0.3439, 0.146, 0.5546], ["P", 0.6274, 0.9332, 0.8184], ["O", 0.7653, 0.6917, 0.8933], ["O", 0.2205, 0.4566, 0.5185], ["O", 0.8534, 0.2489, 0.8875], ["O", 0.7488, 0.0745, 0.7197], ["P", 0.7284, 0.2328, 0.5031], ["O", 0.0988, 0.6453, 0.8714], ["O", 0.0445, 0.6028, 0.7699], ["N", 0.1819, 0.2763, 0.4738], ["Ca", 0.9482, 0.4604, 0.7306], ["O", 0.6986, 0.0384, 0.8061], ["Ca", 0.944, 0.8835, 0.6753], ["O", 0.9041, 0.6591, 0.623], ["O", 0.9439, 0.4789, 0.6658], ["N", 0.3657, 0.3928, 0.7085], ["O", 0.107, 0.6191, 0.6506], ["O", 0.1862, 0.7192, 0.7272], ["O", 0.5872, 0.5165, 0.7776], ["Ca", 0.0477, 0.2972, 0.6339], ["P", 0.0815, 0.723, 0.7536], ["P", 0.2534, 0.3325, 0.6932], ["N", 0.5134, 0.9599, 0.8445], ["P", 0.8519, 0.7261, 0.5116], ["O", 0.7197, 0.8671, 0.8499], ["Ca", 0.4761, 0.6826, 0.7931], ["O", 0.5673, 0.7141, 0.5512], ["P", 0.5243, 0.4463, 0.5771], ["O", 0.6458, 0.1358, 0.9837], ["Ca", 0.5804, 0.055, 0.6886], ["Ca", 0.4215, 0.8674, 0.9045], ["O", 0.8636, 0.3529, 0.986], ["O", 0.9738, 0.784, 0.736], ["P", 0.3388, 0.4786, 0.8519], ["O", 0.4576, 0.1866, 0.8374], ["O", 0.8246, 0.6126, 0.5363], ["O", 0.2766, 0.7598, 0.8415], ["O", 0.0351, 0.2162, 0.9588], ["P", 0.828, 0.3551, 0.8601], ["O", 0.1649, 0.0127, 0.5503], ["N", 0.8105, 0.3087, 0.8148], ["O", 0.8541, 0.9085, 0.4339], ["N", 0.3852, 0.8991, 0.9745], ["N", 0.0869, 0.6016, 0.9787], ["Ca", 0.7825, 0.7509, 0.7584], ["O", 0.6232, 0.1264, 0.8831], ["O", 0.8018, 0.9644, 0.9604], ["P", 0.2275, 0.1082, 0.5733], ["Ca", 0.6845, 0.2621, 0.9254], ["O", 0.6245, 0.1563, 0.5164], ["O", 0.7412, 0.8114, 0.6939], ["O", 0.7102, 0.2848, 0.4598], ["O", 0.1185, 0.1072, 0.9015], ["O", 0.5495, 0.8884, 0.5067], ["O", 0.7381, 0.348, 0.5249], ["O", 0.309, 0.5857, 0.8846], ["P", 0.2396, 0.8543, 0.8071], ["O", 0.9142, 0.9349, 0.8977], ["O", 0.1324, 0.8393, 0.6522], ["O", 0.5156, 0.2392, 0.682], ["O", 0.6916, 0.1238, 0.6294], ["N", 0.2418, 0.2275, 0.6632], ["O", 0.2471, 0.3817, 0.858], ["O", 0.4068, 0.9125, 0.4345], ["P", 0.1232, 0.3941, 0.495], ["P", 0.8651, 0.1327, 0.7145], ["P", 0.3373, 0.1257, 0.649], ["O", 0.3843, 0.3727, 0.4416], ["P", 0.9217, 0.2547, 0.7912], ["O", 0.6487, 0.4963, 0.5817], ["N", 0.5771, 0.6685, 0.7239], ["O", 0.5119, 0.2821, 0.7548], ["Ca", 0.4397, 0.7572, 0.4699], ["O", 0.6053, 0.6969, 0.649], ["O", 0.6089, 0.842, 0.7862], ["P", 0.9883, 0.5614, 0.634], ["O", 0.5167, 0.7155, 0.9457], ["O", 0.5172, 0.3217, 0.9569], ["P", 0.7165, 0.7252, 0.8531], ["O", 0.7481, 0.5231, 0.9516], ["O", 0.3332, 0.8368, 0.7763], ["O", 0.5183, 0.9183, 0.5793], ["O", 0.836, 0.1505, 0.5021], ["N", 0.7561, 0.7138, 0.4742], ["Ca", 0.5836, 0.3388, 0.8141], ["O", 0.9448, 0.7935, 0.9552], ["O", 0.4047, 0.07, 0.896], ["O", 0.1338, 0.382, 0.7006], ["O", 0.027, 0.4797, 0.6001], ["O", 0.4343, 0.5051, 0.6051], ["O", 0.0206, 0.9969, 0.9601], ["P", 0.5025, 0.833, 0.5455], ["O", 0.9635, 0.1387, 0.8066], ["Ca", 0.7249, 0.968, 0.4954], ["O", 0.4755, 0.4804, 0.5348], ["O", 0.9827, 0.1028, 0.4125], ["O", 0.4645, 0.4488, 0.8621], ["O", 0.9255, 0.4489, 0.865], ["Ca", 0.7215, 0.6962, 0.594], ["O", 0.2379, 0.7756, 0.9131], ["P", 0.8242, 0.1426, 0.6307], ["O", 0.3726, 0.7941, 0.5358], ["Ca", 0.148, 0.8343, 0.5188], ["Ca", 0.6488, 0.5505, 0.5079], ["Ca", 0.4543, 0.568, 0.6666], ["O", 0.8919, 0.0285, 0.6307], ["O", 0.706, 0.4037, 0.873], ["O", 0.8124, 0.8322, 0.5369], ["Ca", 0.5419, 0.1205, 0.58], ["O", 0.7881, 0.6783, 0.8194], ["O", 0.9708, 0.0552, 0.7139], ["P", 0.5035, 0.0898, 0.8651], ["P", 0.101, 0.105, 0.9445], ["Ca", 0.0379, 0.1453, 0.5139], ["O", 0.7695, 0.5517, 0.7362], ["O", 0.3188, 0.5383, 0.8125], ["Ca", 0.0899, 0.4903, 0.8242], ["N", 0.5881, 0.4428, 0.7043], ["O", 0.1165, 0.8033, 0.7923], ["O", 0.5129, 0.3135, 0.5782], ["O", 0.8613, 0.2077, 0.6736], ["P", 0.2201, 0.6934, 0.8797], ["Ca", 0.832, 0.0716, 0.8537], ["O", 0.5237, 0.8606, 0.6912], ["O", 0.2582, 0.0549, 0.6162], ["Ca", 0.8732, 0.4249, 0.5624]]}, "definitions": "The barrier for holes is the channel's valence edge less the insulator's, and that for electrons is the insulator's conduction edge less the channel's. By our own rule, the glass's valence edge passes over one filled level for every 20 anions, which in oxides usually puts it 0.2 to 0.7 eV under the highest, and with nitrogen can put it further. Its conduction edge passes over up to as many empty levels that are spread over fewer than ten atoms.", "run_times": ["r²SCAN and HSE06 on the channel's crystal in our DFT code (8 atoms): 44 s on 16 vCPUs (Intel Xeon).", "melt, quench and vibrations of the glass with PET-MAD, 6 runs (112 atoms): 1,315 to 1,462 s each on 4 vCPUs (Intel Xeon).", "r²SCAN relaxation of the glass in our DFT code, 6 runs (112 atoms): 296 to 621 s each on 16 vCPUs (AMD EPYC, Intel Xeon).", "levels of the glass in our DFT code, once with HSE06 and twice with dielectric-dependent PBE0, 6 runs (112 atoms): 212 to 486 s each on 16 vCPUs (AMD EPYC).", "melt and quench of the insulator on the channel with PET-MAD, 10 runs (242 atoms): 621 to 2,629 s each on 16 vCPUs (AMD EPYC, Intel Xeon).", "r²SCAN relaxation of the stack in our DFT code, 10 runs (242 atoms): 338 to 1,122 s each on 16 vCPUs (AMD EPYC, Intel Xeon)."]}